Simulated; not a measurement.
{"property": "core-level binding energies and their shifts (XPS)", "surface": "fluorinated wurtzite ZnO(10-10), with 11.9 F per nm²", "species": "SiMe2(NMe2)2 (bis(dimethylamino)dimethylsilane), adsorbed whole. 1 of its N is bonded to 1 Zn of the surface. Within the slab 1 Zn–O bond opened.", "structure_from": "r²SCAN+rVV10 in our DFT code relaxed it, after a search with a learned potential. It's the lowest structure found in which the adsorbate stays whole, and its reactions, which may lead lower, weren't searched for. In that functional it lies at -1.74 eV from the clean slab and the free adsorbate.", "series": ["Core levels after adsorption of SiMe2(NMe2)2 on fluorinated crystalline oxides, changing the oxide", "Core levels after adsorption of SiMe2(NMe2)2 on wurtzite ZnO(10-10), changing how the surface is ended"], "slab": "The slab was cut from the bulk crystal, with 4 bilayers, of which the lowest 2 are held. Some of the top layer's O were each exchanged for two F, at places that were sought with the learned potential PET-MAD and ranked in r²SCAN+rVV10. That layer is an oxyfluoride, with about a quarter of the F below the surface. Its back has the same ending, which is held too. Here its cell has 32 F, 64 Zn, 48 O, Si, 6 C, 18 H and 2 N in all, on 1.34 nm², which makes 0.75 of the added species per nm². The clean face is metastable, as a rearranged form of a slab of 144 atoms lies about 1.6 eV lower in r²SCAN+rVV10.", "definition": "A binding energy is the energy that takes one electron out of that atom's core shell, with the other electrons relaxed and the nuclei held, as in the main line of an X-ray photoelectron spectrum (XPS). It counts from the clean face's vacuum level, with the substrate's own lines held where they are on the clean face, as spectra are aligned in practice. A measured spectrum counts from the sample's Fermi level, and so lies several eV lower, so it's the distances between the lines here, the substrate's included, that compare with one. A shift is this line less the other, so that a positive one is a higher binding energy. Its initial-state part is the change in the depth of the shell's Kohn–Sham level without a hole, and its final-state part is the rest, which is negative where the hole is better screened. Satellites, multiplets and vibrations are left out.", "method": "Plane-wave PAW DFT in VASP 6.6.1, in r²SCAN, HSE06 and PBEsol, all on that one structure, with a cutoff of 450 eV, real-space projectors, Gaussian smearing of 0.05 eV, the Γ point, and the Coulomb kernel cut off across the vacuum. The PAW files are F, Zn, O, Si_GW, C, H and N_GW. Each energy is the difference of two self-consistent total energies, with and without the hole (ΔSCF). The hole is spherical and has no spin, and the rest of the core is frozen. The runs have no spin. The electron leaves the slab. Our own classical correction turns the thin slab, with a hole in every cell, into a thick solid with one hole. It treats the hole as a charge in a layered dielectric (after Komsa and Pasquarello, Phys. Rev. Lett. 110, 095505, 2013), whose permittivity is the slab's own answer to a field in r²SCAN. With a hole the bands' fillings are held, with few or no empty bands, so VASP's warnings of too few bands and of their order are expected. The energy is minimised until a step gains under 3 meV, or for at most 16 steps (twice, if those still gain over 30), in PBEsol from the ground state's orbitals, and then in each other functional from the last one's. That aims at the state which grows out of the ground state, though where the hole pulls an empty level down, electrons can drift into it. Charges are Bader's, from critic2, and count the hole's own. They're only a rough guide to a shift, since a hole makes its atom's basin swell, and the border between two atoms of one element moves easily. So a species' gain of Bader electrons overstates what the hole draws from the slab, most of all where its atom is bonded to the surface. A bond here is a distance within about 0.4 Å of the sum of two covalent radii.", "scale": "The calculation gives only differences, so each functional is made to match one measured line of each element, which no shift depends on: Si 2p3/2 at 107.1 eV in SiH4 gas (our estimate from the 107.3 eV that Ozaki et al., 2016 give for Si 2p, which we take for the doublet's centre); N 1s at 405.52 eV in NH3 gas (as given by Jana and Herbert, 2023); C 1s at 290.84 eV in CH4 gas (as given by Wang and Chong, 2025); Zn 2p3/2 at 1021.8 eV from the Fermi level in zinc (as given by the X-Ray Data Booklet), with HSE06 made to match r²SCAN on ZnMe2 gas instead; O 1s at 539.9 eV in H2O gas (as given by Ozaki et al., 2016). ", "known_errors": "Our lab check was on OH, water and small molecules on oxides, half of them on TiO₂. r²SCAN missed 14 measured shifts between two lines of one element in one sample by 0.30 eV on average, or 11% of their mean size (HSE06 by 0.31 eV and PBEsol by 0.29 eV), and by 1.1 at most, and had the right sign in 14 of the 14 of 0.2 eV or more. It missed 4 distances between lines of unlike elements by 0.34 eV on average, or 0.16% (HSE06 by 0.26 eV and PBEsol by 0.53 eV), and by 0.5 at most. That met our own marks. It had no case like this one, with such a species on this sort of substrate, so these values' errors may be larger. The scale of Zn is set in a metallic crystal, and carries over to other materials less well. On such scales r²SCAN's binding energies of gases were off from measurements by -0.1 to +0.1 eV for Sn, -1.2 to -0.3 eV for Ti, -1.1 to -0.3 eV for Cr, +0.3 to +0.4 eV for Fe and +0.2 to +0.9 eV for Co (at most 0.3%), and no other element was tested. A distance between such a line and another element's has that error too, and shifts between like compounds should be surer. On the molecules by which we chose the PAW files, r²SCAN's shifts differed on average from those of all-electron PySCF, whose whole core relaxes, by 0.18 eV for Si (7%; 6 molecules; 0.11 eV in the final-state part alone), 0.04 eV for N (1%; 8 molecules; 0.02 eV in the final-state part alone), 0.05 eV for C (1%; 10 molecules; 0.03 eV in the final-state part alone), 0.14 eV for Zn (6%; 3 molecules; 0.29 eV in the final-state part alone) and 0.03 eV for O (2%; 8 molecules; 0.05 eV in the final-state part alone). In tests on a few insulators and semiconductors, a line moved by 0.03 eV on average and 0.16 at most with the holes twice as far apart, at the same coverage (21 holes, in PBEsol); by 0.03 eV on average and 0.10 at most with a thicker slab (9 holes, in PBEsol); by 0.01 eV on average and 0.08 at most with a finer k-mesh (15 holes, in PBEsol); by 0.03 eV on average and 0.13 at most with a cutoff of 600 eV and exact projectors (9 holes, in r²SCAN). Between our thin slabs of one compound, the distance of the substrate's own lines from each other varies by up to about 0.4 eV (0.7 in SrTiO₃). No shift of a surface species from a free molecule was checked against measurements, and such a one also has the error of the face's vacuum level. The lines are for this coverage, and include the field of the species in the other cells. In three PBEsol tests outside metals, a quarter of the coverage moved a line by 0.14 to 0.37 eV, or 14 to 27% of the species' change to the vacuum level. A line also depends on its structure: bonds 0.02 Å shorter moved one molecule's Hf 4f by 0.22 eV.", "substrate": {"about": "Its own lines are of a hole on one atom near the clean slab's middle, which is only 6 Å under its outermost atoms, moved by their initial-state shifts to the mean of that element's atoms there.", "binding_energy_eV": {"Zn 2p3/2": {"r²SCAN": 1027.9, "HSE06": 1028.14, "PBEsol": 1027.7}, "O 1s": {"r²SCAN": 537.17, "HSE06": 537.24, "PBEsol": 537.19}}, "standard_deviation_of_those_atoms'_levels_in_r²SCAN_eV": {"Zn": 0.08, "O": 0.09}, "electronic_permittivity_in_the_slab's_middle_in_r²SCAN": 4.3, "change_of_the_vacuum_level_from_the_clean_face's_in_r²SCAN_eV": -1.72}, "lines": [{"line": "Si 2p3/2", "atom": "Si1", "which_is": "Si in SiMe2(NMe2)2, bonded to 2 N and 2 C", "atoms_like_it_with_itself": 1, "bond_lengths_ang": {"N": [1.77, 1.79], "C": [1.85, 1.86]}, "height_over_the_clean_face's_outermost_heavy_atom_ang": 2.6, "binding_energy_eV": {"r²SCAN": 107.7, "HSE06": 107.83, "PBEsol": 107.56}, "shifts": [{"from": "free SiMe2(NMe2)2's Si bonded to 2 N and 2 C", "eV": {"r²SCAN": 1.76, "HSE06": 1.86, "PBEsol": 1.65}, "initial-state_part_in_r²SCAN_eV": 2.62, "final-state_part_in_r²SCAN_eV": -0.86}], "in_r²SCAN": {"bader_charge_without_and_with_the_hole_e": [2.9, 2.3], "species'_gain_of_bader_electrons_with_the_hole": 0.11, "correction_for_the_hole's_images_already_included_eV": 3.18}}, {"line": "N 1s", "atom": "N2", "which_is": "N in SiMe2(NMe2)2, bonded to 2 C and Si, and to Zn of the surface", "atoms_like_it_with_itself": 1, "bond_lengths_ang": {"C": [1.48, 1.48], "Si": [1.79], "surface Zn": [2.1]}, "height_over_the_clean_face's_outermost_heavy_atom_ang": 1.7, "binding_energy_eV": {"r²SCAN": 405.61, "HSE06": 405.76, "PBEsol": 405.65}, "shifts": [{"from": "free SiMe2(NMe2)2's N bonded to 2 C and Si", "eV": {"r²SCAN": 1.95, "HSE06": 2.08, "PBEsol": 1.84}, "initial-state_part_in_r²SCAN_eV": 3.06, "final-state_part_in_r²SCAN_eV": -1.11}], "in_r²SCAN": {"bader_charge_without_and_with_the_hole_e": [-1.49, -1.31], "species'_gain_of_bader_electrons_with_the_hole": 0.14, "correction_for_the_hole's_images_already_included_eV": 3.1}}, {"line": "C 1s", "atom": "C3", "which_is": "C in SiMe2(NMe2)2, bonded to 3 H and N", "atoms_like_it_with_itself": 4, "bond_lengths_ang": {"H": [1.09, 1.09, 1.1], "N": [1.48]}, "height_over_the_clean_face's_outermost_heavy_atom_ang": 1.4, "binding_energy_eV": {"r²SCAN": 291.87, "HSE06": 291.98, "PBEsol": 291.72}, "shifts": [{"from": "free SiMe2(NMe2)2's C bonded to 3 H and N", "eV": {"r²SCAN": 0.83, "HSE06": 0.93, "PBEsol": 0.7}, "initial-state_part_in_r²SCAN_eV": 1.83, "final-state_part_in_r²SCAN_eV": -1.0}], "in_r²SCAN": {"bader_charge_without_and_with_the_hole_e": [0.32, -0.76], "species'_gain_of_bader_electrons_with_the_hole": 0.09, "range_of_the_like_atoms'_initial-state_shifts_from_this_one_eV": [-0.02, 0.25], "correction_for_the_hole's_images_already_included_eV": 3.05}}, {"line": "N 1s", "atom": "N4", "which_is": "N in SiMe2(NMe2)2, bonded to 2 C and Si", "atoms_like_it_with_itself": 1, "bond_lengths_ang": {"C": [1.47, 1.48], "Si": [1.77]}, "height_over_the_clean_face's_outermost_heavy_atom_ang": 1.4, "binding_energy_eV": {"r²SCAN": 405.17, "HSE06": 405.32, "PBEsol": 405.21}, "shifts": [{"from": "free SiMe2(NMe2)2's N bonded to 2 C and Si", "eV": {"r²SCAN": 1.52, "HSE06": 1.64, "PBEsol": 1.4}, "initial-state_part_in_r²SCAN_eV": 2.69, "final-state_part_in_r²SCAN_eV": -1.17}], "in_r²SCAN": {"bader_charge_without_and_with_the_hole_e": [-1.52, -1.32], "species'_gain_of_bader_electrons_with_the_hole": 0.12, "correction_for_the_hole's_images_already_included_eV": 3.06}}, {"line": "C 1s", "atom": "C5", "which_is": "C in SiMe2(NMe2)2, bonded to 3 H and Si", "atoms_like_it_with_itself": 2, "bond_lengths_ang": {"H": [1.09, 1.09, 1.09], "Si": [1.85]}, "height_over_the_clean_face's_outermost_heavy_atom_ang": 3.2, "binding_energy_eV": {"r²SCAN": 290.98, "HSE06": 291.09, "PBEsol": 290.92}, "shifts": [{"from": "free SiMe2(NMe2)2's C bonded to 3 H and Si", "eV": {"r²SCAN": 1.4, "HSE06": 1.49, "PBEsol": 1.29}, "initial-state_part_in_r²SCAN_eV": 2.12, "final-state_part_in_r²SCAN_eV": -0.72}], "in_r²SCAN": {"bader_charge_without_and_with_the_hole_e": [-0.75, -1.42], "species'_gain_of_bader_electrons_with_the_hole": 0.08, "range_of_the_like_atoms'_initial-state_shifts_from_this_one_eV": [0.0, 0.15], "correction_for_the_hole's_images_already_included_eV": 3.25}}, {"line": "Zn 2p3/2", "atom": "Zn6", "which_is": "surface Zn bonded to O and 2 F, and to N of the species", "atoms_like_it_with_itself": 1, "bond_lengths_ang": {"O": [1.93], "F": [1.99, 2.0], "species N": [2.1]}, "height_over_the_clean_face's_outermost_heavy_atom_ang": -0.2, "binding_energy_eV": {"r²SCAN": 1027.85, "HSE06": 1028.06, "PBEsol": 1027.62}, "shifts": [{"from": "the substrate's own line", "eV": {"r²SCAN": -0.05, "HSE06": -0.07, "PBEsol": -0.08}, "initial-state_part_in_r²SCAN_eV": -0.58, "final-state_part_in_r²SCAN_eV": 0.53}], "in_r²SCAN": {"bader_charge_without_and_with_the_hole_e": [1.36, 1.92], "correction_for_the_hole's_images_already_included_eV": 2.9}}, {"line": "O 1s", "atom": "O7", "which_is": "surface O bonded to 3 Zn", "atoms_like_it_with_itself": 1, "bond_lengths_ang": {"Zn": [1.87, 1.87, 1.91]}, "height_over_the_clean_face's_outermost_heavy_atom_ang": -2.7, "binding_energy_eV": {"r²SCAN": 536.52, "HSE06": 536.54, "PBEsol": 536.56}, "shifts": [{"from": "the substrate's own line", "eV": {"r²SCAN": -0.65, "HSE06": -0.71, "PBEsol": -0.63}, "initial-state_part_in_r²SCAN_eV": -0.86, "final-state_part_in_r²SCAN_eV": 0.21}], "in_r²SCAN": {"bader_charge_without_and_with_the_hole_e": [-1.25, -0.77], "correction_for_the_hole's_images_already_included_eV": 2.6}}], "agreement_of_the_functionals": {"shifts_whose_sign_they_agree_on": 6, "shifts_whose_sign_they_disagree_on": 0, "other_shifts_within_0.1_eV_of_zero_in_one_or_more": 1, "their_mean_span": "0.17 eV, or 15% of the shifts' mean size"}, "clean_face's_top_atoms'_binding_energies_in_r²SCAN_eV": ["Zn bonded to 2 O and 2 F, 1.2 Å deep: 1028.17", "O bonded to 3 Zn, 1.8 Å deep: 536.53", "Zn bonded to 3 F and O, 1.4 Å deep: 1028.73", "Zn bonded to 3 O and F, 2.6 Å deep: 1027.94", "O bonded to 4 Zn, 2.6 Å deep: 536.99"], "structure": {"about": "In Å, with z along the outward normal. The atoms with lines are numbered, and the rest of the species and the slab's nearest atoms follow.", "cell_ang": [[12.903, 0.0, 0.0], [0.0, 10.392, 0.0], [0.0, 0.0, 28.0]], "atoms": ["Si1 0.00 0.00 0.00", "N2 -0.57 1.46 -0.88", "C3 -1.25 -2.13 -1.23", "N4 -0.06 -1.26 -1.24", "C5 1.73 0.26 0.60", "Zn6 -0.22 0.58 -2.76", "O7 1.86 -0.87 -5.29", "H 1.76 1.08 1.33", "H 2.09 -0.64 1.10", "H 2.42 0.50 -0.21", "C -1.15 -0.38 1.41", "H -0.82 -1.28 1.93", "H -2.19 -0.52 1.11", "H -1.13 0.44 2.14", "C 1.14 -2.10 -1.42", "H 2.04 -1.50 -1.42", "H 1.21 -2.86 -0.62", "H 1.06 -2.64 -2.36", "H -2.16 -1.55 -1.12", "H -1.19 -2.87 -0.42", "H -1.30 -2.67 -2.18", "C 0.25 2.68 -0.75", "C -2.00 1.80 -0.74", "H 1.29 2.48 -0.99", "H 0.18 3.10 0.26", "H -0.13 3.43 -1.45", "H -2.62 0.92 -0.89", "H -2.27 2.53 -1.50", "H -2.21 2.22 0.25", "Zn 1.33 -2.66 -5.22", "Zn 2.96 -0.15 -3.95", "Zn 1.47 -0.16 -7.02", "O -0.23 1.87 -4.19", "F 1.76 0.51 -2.60", "F -2.06 -0.16 -3.05", "O -0.16 -3.46 -4.39", "F 1.59 -5.40 -2.62", "F -1.71 -5.67 -3.12", "Zn 0.07 -5.28 -3.88", "F 4.85 -0.92 -5.54", "F 3.09 1.84 -4.57", "F 3.08 -3.56 -4.53", "O 3.01 -0.77 -8.13", "O 1.41 -3.40 -7.09", "Zn -1.65 -2.89 -5.32", "F -5.06 -0.24 -2.63", "F 4.61 -0.45 -3.07", "O 1.39 1.81 -7.07", "F -3.39 -3.49 -4.54", "Zn -1.66 2.21 -5.29", "Zn 1.26 2.42 -5.19", "F -3.45 1.79 -4.53", "O -0.13 -0.77 -8.07"]}, "run_times": ["the ground state of a slab in VASP, in PBEsol and then r²SCAN and then HSE06, with its answer to a field (171 atoms): 5,030 s on 16 vCPUs (AMD EPYC).", "a core hole of a slab in VASP, in PBEsol and then r²SCAN and then HSE06, 7 runs (171 atoms): 2,403 to 4,095 s each on 16 vCPUs (AMD EPYC, Intel Xeon)."]}